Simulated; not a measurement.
{"formula": "Zr2CuZn3", "space_group": "Pmm2", "property": "Bader charges", "method": {"name": "r²SCAN, with Bader's analysis of the density", "program": "our DFT code", "known_error": "In our tests on over 100 crystals, our DFT code's and VASP's mean charges of an element differed by 0.01 e in the median, and by about 0.3 e at most, in perchlorates, where our DFT code's match a calculation with all the electrons."}, "notes": ["Sites are numbered by element in the order of the structure's list, and are given only where an element's atoms differ by 0.05 e or more.", "A Bader charge is not an oxidation state: in a salt it's usually smaller, and in an alloy it also counts how the atoms share the space.", "Our own script averages the atoms' charges, and gives any maximum of the density on a bond between two like atoms of a non-metal or metalloid to those atoms.", "Electrons between the atoms, as in an electride, count as an atom's unless the density has a maximum there."], "caution": "The crystal's structure or ground state is in some doubt; see the notes after the results.", "structure": {"cell": {"a": 3.154, "b": 4.27, "c": 7.408}, "sites": [["Zr", "1a", 0, 0, 0], ["Zr", "1b", 0, 0.5, 0.4798], ["Cu", "1c", 0.5, 0, 0.3242], ["Zn", "1c", 0.5, 0, 0.656], ["Zn", "1d", 0.5, 0.5, 0.1557], ["Zn", "1d", 0.5, 0.5, 0.8213]], "relaxed_in": "r²SCAN", "starting_structure": "a calculated one from the Alexandria database"}, "values": {"mean_charges_e": {"Zr": 1.42, "Cu": -0.85, "Zn": -0.66}, "charges_of_unlike_sites_e": {"Zn1": -0.62, "Zn2": -0.69, "Zn3": -0.67}, "mean_basin_volumes_Å3": {"Zr": 15.4, "Cu": 16.9, "Zn": 17.4}}, "ground_state": {"method": "r²SCAN", "program": "our DFT code", "energy_above_hull_meV_per_atom": 49, "magnetic_order": "ferromagnetic", "kind_of_order_is_decided_in_this_method": false}, "notes_on_the_results": {"notes": ["The remaining notes are on the crystal's structure and ground state.", "The magnetic order is undecided, since the lowest states are too close to rank with confidence. DFT often gives a metal weak moments that the real one lacks, so this one's may not be real."]}, "run_times": {"this_property": ["Our DFT code, r²SCAN single point with Bader charges (6 atoms, 864 k-points, spin-polarised): 3.1 min on 4 vCPUs (AMD EPYC)."]}}